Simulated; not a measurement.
{"formula": "Au3Sn2Bi2", "space_group": "C2/m", "property": "orbital make-up of the electronic states", "method": {"name": "r²SCAN+rVV10, with Löwdin's projections of the states", "program": "our DFT code", "known_error": "In our tests on 61 crystals, our DFT code and VASP agreed within 0.05 eV on a centre and 1 point on a share nine times in ten, but another choice of orbitals often changes a share by 10 to 60% of itself, and typically moves a centre by 0.1 eV, or by 0.3 for an early metal's d and 0.7 for a metal's p."}, "notes": ["Our DFT code projects the states on free atoms' orbitals, made orthogonal by Löwdin's method, and our own script averages over energy, so counts and shares are approximate.", "A shell's centre is the mean energy of the middle 80% of its filled states, over all its element's atoms, and its marks are the means around their 10% and 90% points. Its count includes its share of the bonds, so a formally empty shell has one too.", "Energies are from the Fermi level, and states are counted down to −12 eV, or −17 for Sn 5s, Sn 5p, Bi 6s and Bi 6p. A shell may have gaps between its marks, so its centre is a mean and needn't be a level. Weight in a distant band can pull a mark far out, and the centre too.", "Densities of states are of both spins, and are converged to about 5%, except beside narrow peaks and in dips. Those at the Fermi level are averaged over about 0.1 eV, so beside a steep edge they take in its tail.", "The rest of the states lies in shells that aren't named, such as most elements' outer s, or in no orbital, as between the atoms. Most metals' empty p shells aren't projected on, so their neighbours' counts and shares take in part of that weight.", "These states are calculated without spin–orbit coupling, which would split Au 5d, Bi 6p and Sn 5p."], "structure": {"cell": {"a": 13.621, "b": 4.376, "c": 5.981, "beta": 91.69}, "sites": [["Au", "2a", 0, 0, 0], ["Au", "4i", 0.1721, 0, 0.7434], ["Sn", "4i", 0.4553, 0, 0.2755], ["Bi", "4i", 0.1951, 0, 0.2612]], "relaxed_in": "r²SCAN+rVV10", "starting_structure": "a calculated one from the Alexandria database"}, "values": {"filled_shells": {"Au 5d": {"electrons_per_atom": 9.6, "centre_eV": -5.15, "lower_mark_eV": -6.4, "upper_mark_eV": -3.7}, "Sn 5s": {"electrons_per_atom": 1.6, "centre_eV": -7.45, "lower_mark_eV": -9.6, "upper_mark_eV": -2.3}, "Sn 5p": {"electrons_per_atom": 2.6, "centre_eV": -3.38, "lower_mark_eV": -7.4, "upper_mark_eV": -0.7}, "Bi 6s": {"electrons_per_atom": 1.9, "centre_eV": -11.04, "lower_mark_eV": -12.3, "upper_mark_eV": -4.5}, "Bi 6p": {"electrons_per_atom": 3.2, "centre_eV": -3.15, "lower_mark_eV": -6.4, "upper_mark_eV": -0.6}}, "states_at_the_fermi_level_per_eV_per_atom": 0.39, "mean_states_per_eV_per_atom_in_ranges_from_the_fermi_level": {"−1.5 to 0 eV": 0.41, "−0.3 to 0 eV": 0.36, "0 to 0.3 eV": 0.39, "0 to 1.5 eV": 0.4}, "shares_at_the_fermi_level_percent": {"Bi 6p": 42, "Sn 5p": 31, "Au 5d": 10, "Sn 5s": 5, "Bi 6s": 2, "the rest": 10}, "states_at_the_fermi_level_per_eV_per_atom_of_its_element": {"Au 5d": 0.089, "Sn 5s": 0.064, "Sn 5p": 0.42, "Bi 6s": 0.024, "Bi 6p": 0.57}}, "ground_state": {"method": "r²SCAN+rVV10", "program": "our DFT code", "energy_above_hull_meV_per_atom": 27, "magnetic_order": "none"}, "notes_on_the_results": {"notes": ["Within 1.5 eV of the Fermi level the density of states, per eV and atom and averaged over about 0.1 eV, is highest (0.54) at −1.40 eV. Within 1.5 eV of the Fermi level it is lowest (0.34) at −0.20 eV."]}, "run_times": {"this_property": ["Our DFT code, r²SCAN+rVV10 single point with density of states (7 atoms, 486 k-points, 2,816-point k-mesh for the density of states): 40 s on 16 vCPUs (AMD EPYC)."]}}